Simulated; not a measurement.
{"formula": "Bi2O2(SO4)", "space_group": "C2/c", "property": "point defect", "of": {"defect": "interstitial Bi"}, "method": {"name": "HSE06 supercell at one k-point, with the atoms held where r²SCAN left them after a search in PBEsol, and corrected for its size", "program": "VASP 6.6.1, with our DFT code for the band gap and the permittivities, and pydefect 0.10.1 for the correction", "known_error": "This sort of defect wasn't checked systematically, but donors' levels deeper than 0.1 eV were 0.3 eV from measured ones on average, and anion vacancies' 0.5 eV."}, "notes": ["Charges from +3 to −1 were calculated, in a supercell of 90 atoms whose images lie 9.5 Å apart. There, at one mean-value k-point, away from Γ, VASP relaxed 21 defect structures with PBEsol, and then, with r²SCAN, the best at each charge that the defect held. A relaxation stops, often at its first step in the second functional, once it is predicted to gain under 4 meV more in the first or 8 meV in the second, and that gain is counted. One that runs out of steps may have up to 50 meV left. The size correction (after Kumagai and Oba) uses a static permittivity of 23 to 59 by axis.", "Only its likeliest places were calculated, so a lower one may have been missed. Only the nearest neighbours are listed, so longer bonds may be left out.", "In such a compound of Bi, HSE06's gap may be too wide as well as too narrow, and the levels' depths err with it.", "The remaining notes are on the crystal's structure and ground state.", "With spin–orbit coupling a gap in r²SCAN is usually too narrow, so it needn't be nearer the real one than the gap without."], "caution": "Some of these results are doubtful; see the notes after them.", "structure": {"cell": {"a": 14.227, "b": 4.229, "c": 8.191, "beta": 106.66}, "sites": [["Bi", "8f", 0.1678, -0.0115, 0.0833], ["S", "4e", 0, 0.4499, 0.25], ["O", "8f", 0.0084, 0.246, 0.4006], ["O", "8f", 0.09, 0.3561, 0.7826], ["O", "8f", 0.248, 0.4735, 0.622]], "relaxed_in": "r²SCAN", "starting_structure": "a calculated one from the Open Quantum Materials Database"}, "values": {"host_band_gap_eV": 4.04, "stable_charges": null, "transition_levels": [{"charges": "+3/+1", "above_valence_band_eV": 2.01, "below_conduction_band_eV": 2.02}, {"charges": "+1/-1", "above_valence_band_eV": 3.02, "below_conduction_band_eV": 1.02}]}, "ground_state": {"method": "r²SCAN", "program": "our DFT code", "energy_above_hull_meV_per_atom": 0, "magnetic_order": "none"}, "notes_on_the_results": {"notes": ["VASP then ran HSE06 on six of the defect's structures and on the perfect cell, with the atoms held. Those are the states that were stable in r²SCAN or might become so, and the hybrid hasn't tested any other charge. The valence-band top is the perfect cell's highest level, moved by r²SCAN's step from its k-point to the true top, and the gap of 4.0 eV is HSE06's by our DFT code. These values leave out spin–orbit coupling, which narrows the ground state's gap by 0.65 eV.", "The study in r²SCAN has these doubts. A separate search, for the crystal's doping limits, found this defect lower, with a formation energy at the valence-band top of −2.45 eV at a charge of +5. So which charges are stable isn't settled, nor is any level or energy that this undercuts. The hybrid ran only on its structures, so a level beside a charge of +5 isn't settled here either.", "As the Fermi level rises through the gap, the defect's charge seems to go from +3 to +1, then −1. (+3/+1) lies 2.01 eV above the valence-band top and 2.02 eV below the conduction-band bottom. It takes more than one electron at once (negative U), and there the charge +2 lies 0.41 eV higher. (+1/−1) lies 3.02 eV above the valence-band top and 1.02 eV below the conduction-band bottom. It takes more than one electron at once (negative U), and there the charge 0 lies 0.13 eV higher.", "At a charge of +3, it has 5 O at 2.19 to 2.55 Å, and 2 O atoms have moved 1.1 to 1.3 Å away from it. At a charge of +1, it has 4 O at 2.18 to 2.61 Å, and one Bi atom has moved 1.5 Å away from it. At a charge of −1, it has 2 O at 2.17 to 2.35 Å, and 2 Bi atoms have moved 0.7 to 0.9 Å away from it.", "The search stops at a charge of +3, though the defect has more electrons to lose. So a level may be missing where the Fermi level is low. At a charge of −1, besides the usual starting structures, one of the structures began with this Bi in the void that it takes at a charge of +1, and one in another void that was used for the positive charges. In r²SCAN the best structure at −1 came from such a starting structure. At −1, r²SCAN relaxed more than one structure, and the first was kept unless another lay over 0.05 eV lower, both with and without the size correction. At −1 the hybrid was also run on a structure that r²SCAN puts close to its best, and took the lower by its own energies, which needn't be r²SCAN's choice.", "The remaining notes are on the crystal's structure and ground state.", "Without spin–orbit coupling, a wide gap in r²SCAN of an oxide of Bi is typically within about 10% of the measured edge of absorption."]}, "run_times": {"this_property": ["Our DFT code, r²SCAN single point (18 atoms, 36 k-points): 14 s on 4 vCPUs (Intel Xeon Platinum 8259CL).", "Our DFT code, HSE06 single point with band energies (18 atoms, 25 k-points, bands at 5 k-points): 57 s on 16 vCPUs (AMD EPYC).", "Our DFT code, r²SCAN single point with band energies (18 atoms, 80 k-points, bands at 4 k-points): 14 s on 4 vCPUs (AMD EPYC).", "Our DFT code, r²SCAN DFPT Γ-point phonons, permittivity and Born charges with their ground state (18 atoms, 36 k-points, further k-points of its own for the field's response): 30 s on 16 vCPUs (AMD EPYC).", "Our DFT code, r²SCAN DFPT Γ-point phonons with their ground state (18 atoms, 144 k-points): 60 s on 16 vCPUs (AMD EPYC).", "pydefect, finite-size charge corrections, 32 runs: 2 to 4 s each on 4 vCPUs, summing to 91 s.", "Its runs, timed or not, include those on the perfect crystal, and the semilocal search for the defect's structures."]}}